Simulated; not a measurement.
{"formula": "Ba4Sn3O10", "space_group": "I4/mmm", "property": "surface energy and band edges", "of": {"face": "(0 0 1)", "termination": "O, with Ba at 0.14 Å beneath it as cut"}, "method": {"name": "r²SCAN on a slab, with HSE06 for the band edges that are marked so", "program": "dft", "known_error": "In our tests on ten faces, ionisation energies were on average 0.4 eV off in HSE06 and 0.8 in r²SCAN, and up to 1.1 and 1.7 too low (MgO), and seven faces' affinities 0.3 and 0.4 eV off on average, and up to 0.9 and 1.2; the surface energy is untested."}, "notes": ["The band edges are the crystal's own, and leave out the face's states in the gap.", "The cut breaks 11.7 Ba–O (2.66 Å) bonds per nm², for the two new faces together.", "The slab is bare and stoichiometric. A learned potential (PET-OMat) chose its cut and starting positions, from which r²SCAN relaxed it, with its middle held. A reconstruction may have been missed.", "The values leave out spin–orbit coupling.", "The remaining notes are on the crystal's structure and ground state.", "The gap of an oxide of Zn, Cd, In or tetravalent Sn in r²SCAN is often half the real one."], "values": {"surface_energy_J_per_m2": 0.53, "ionisation_energy_eV": 4.06, "electron_affinity_eV": 1.87, "ionisation_energy_hse06_eV": 4.8, "electron_affinity_hse06_eV": 1.67, "gap_at_face_eV": 2.08, "filled_surface_states_above_valence_top_eV": 0.11, "tensile_surface_stress_averaged_over_directions_N_per_m": 1.3, "outer_atoms_move_out_from_slab_middle_A": {"O": -0.02}}, "structure": {"cell": {"a": 4.143, "c": 29.83}, "sites": [["Ba", "4e", 0, 0, 0.2969], ["Ba", "4e", 0, 0, 0.4313], ["Sn", "2a", 0, 0, 0], ["Sn", "4e", 0, 0, 0.1387], ["O", "4c", 0, 0.5, 0], ["O", "4e", 0, 0, 0.0692], ["O", "4e", 0, 0, 0.2078], ["O", "8g", 0, 0.5, 0.1379]], "relaxed_in": "r²SCAN", "starting_structure": "a calculated one from the Alexandria database", "slab": {"atoms": 34, "thickness_A": 29.8, "surface_cell": {"a": 4.14, "b": 4.14, "gamma": 90.0}}}, "ground_state": {"method": "r²SCAN", "program": "dft", "energy_above_hull_meV_per_atom": 0, "magnetic_order": "none"}, "run_times": {"this_property": ["The learned potential PET-OMat, first guess at the structure, which DFT may not use (17 atoms): 11 s on 4 vCPUs (Intel Xeon).", "The learned potential PET-OMat, screening and relaxations of candidate slabs, 4 runs: from 40 s to 4.1 min (both of those: at most 128 atoms, 1 face) on 16 vCPUs, summing to 11 min.", "r²SCAN relaxation in a fixed cell (17 atoms, 16 k-points, cell with vacuum, 4 steps): 16 s on 4 vCPUs (AMD EPYC).", "r²SCAN relaxation in a fixed cell, 6 runs (cell with vacuum): from 13 s (34 atoms, 16 k-points, 2 steps) to 6.5 min (170 atoms, 10 k-points, 6 steps) on 16 vCPUs (AMD EPYC), summing to 14 min.", "r²SCAN single point, 5 runs: from 8 s (17 atoms, 9 k-points, cell with vacuum) to 23 s (17 atoms, 60 k-points) on 4 vCPUs (AMD EPYC), summing to 81 s.", "r²SCAN single point, 7 runs: from 28 s (85 atoms, 3 k-points, cell with vacuum) to 6.0 min (170 atoms, 21 k-points, cell with vacuum) on 16 vCPUs (AMD EPYC), summing to 14 min.", "r²SCAN single point with band energies, 3 runs (cell with vacuum): from 23 s (34 atoms, 25 k-points, bands at 23 k-points) to 8.9 min (170 atoms, 21 k-points, bands at 11 k-points) on 16 vCPUs (AMD EPYC), summing to 12 min.", "r²SCAN single point with band energies, 2 runs (17 atoms, bands at 1 k-point): 6 s (25 k-points) and 10 s (49 k-points) on 4 vCPUs (AMD EPYC).", "HSE06 single point with band energies (17 atoms, 49 k-points, bands at 2 k-points): 38 s on 16 vCPUs (AMD EPYC).", "HSE06 single point, 2 runs (cell with vacuum): 35 s (17 atoms, 9 k-points) and 51 min (85 atoms, 3 k-points) on 16 vCPUs (AMD EPYC).", "HSE06 single point (102 atoms, 6 k-points, cell with vacuum): 2.1 h on 32 vCPUs (AMD EPYC).", "Together these used 95 vCPU-hours.", "These runs were for 3 cuts of its faces together."]}}